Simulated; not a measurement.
{"formula": "La2SnBi", "space_group": "Cmcm", "property": "plasma frequency and Fermi velocity", "method": {"name": "r²SCAN+rVV10", "program": "The DFT code and BoltzTraP2 26.3.1", "known_error": "In our tests on 28 metals, its plasma frequencies missed the measured ones by 13% in the median and were mostly too high, most of all in the magnets Fe and FeSn, at 1.7 and 2.6 times the measured."}, "notes": ["BoltzTraP2 interpolated the bands from 371 irreducible k-points. The sums over the Fermi surface are at 300 K, without spin–orbit coupling. The plasma frequency is Drude's, unscreened. All electrons are taken to have one mean free path λ, which isn't calculated. Correlations that make electrons heavier are left out."], "structure": {"cell": {"a": 4.77, "b": 25.308, "c": 4.542}, "sites": [["La", "4c", 0, 0.0623, 0.25], ["La", "4c", 0, 0.3175, 0.25], ["Sn", "4c", 0, 0.4571, 0.25], ["Bi", "4c", 0, 0.1884, 0.25]], "relaxed_in": "r²SCAN+rVV10", "starting_structure": "a calculated one from the Alexandria database"}, "values": {"plasma_frequency_eV": 2.01, "rms_fermi_velocity_1e5_m_per_s": 3.17, "resistivity_times_mean_free_path_1e-16_ohm_m2": 43.8, "lowest_plasma_frequency_eV": 1.59, "highest_plasma_frequency_eV": 2.56, "resistivity_times_mean_free_path_along_best_axis_1e-16_ohm_m2": 25.6, "resistivity_times_mean_free_path_along_worst_axis_1e-16_ohm_m2": 68.2}, "ground_state": {"method": "r²SCAN+rVV10", "program": "dft", "energy_above_hull_meV_per_atom": 26, "magnetic_order": "none"}, "notes_on_the_results": {"notes": ["The plasma frequency is 2.56 eV along c, 1.74 along b and 1.59 along a, with a root mean square of 2.01. On their own k-mesh, these sums have 0.53 states per eV and atom at the Fermi level.", "The resistivity times λ is 25.6 × 10⁻¹⁶ Ω m² along c, 67.5 along a and 68.2 along b, with a harmonic mean of 43.8."]}, "run_times": {"this_property": ["r²SCAN+rVV10 single point with band energies, 5 runs (8 atoms, 168 k-points): from 10 s (bands at 65 k-points) to 29 s (bands at 320 k-points) on 16 vCPUs (AMD EPYC), summing to 79 s.", "BoltzTraP2, band interpolation and Boltzmann transport, 3 runs (8 atoms): from 3 s (6 bands, 65 irreducible k-points) to 5 s (7 bands, 371 irreducible k-points) on 4 vCPUs (AMD EPYC), summing to 11 s.", "Together these used 22 vCPU-minutes."]}}